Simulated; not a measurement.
{"formula": "Sc6Ni2Pt", "space_group": "Immm", "property": "electric field gradients and quadrupole couplings", "method": {"name": "r²SCAN", "program": "our DFT code", "known_error": "These runs use's own PAW data, which differ from the ground state's."}, "notes": ["The gradients are for atoms at rest. Vzz is the tensor's principal value of largest size. A coupling is the size of eQVzz/h, for the isotope's tabulated quadrupole moment Q (Stone, IAEA, INDC(NDS)-0833, 2021). A site's number counts its element's sites in the structure's order.", "Spin–orbit coupling is left out, which can move the gradients at and beside Pt. In our tests it moved some heavy elements' by next to nothing, and Bi's in Bi₂Se₃ by over half."], "caution": "Some of these results are doubtful; see the notes after them.", "structure": {"cell": {"a": 8.71, "b": 8.821, "c": 8.919}, "sites": [["Sc", "8l", 0, 0.2032, 0.171], ["Sc", "8m", 0.3065, 0, 0.248], ["Sc", "8n", 0.3192, 0.2722, 0], ["Ni", "4e", 0.15, 0, 0], ["Ni", "4i", 0, 0, 0.3745], ["Pt", "2b", 0, 0.5, 0.5], ["Pt", "2d", 0.5, 0, 0.5]], "relaxed_in": "r²SCAN", "starting_structure": "a calculated one from the Alexandria database"}, "values": {"sites": {"Sc1": {"Vzz_1e21_V_per_m2": -1.86, "asymmetry": 0.76, "isotope": "45Sc", "quadrupole_coupling_size_MHz": 9.9, "highest_NQR_line_MHz": 1.99}, "Sc2": {"Vzz_1e21_V_per_m2": 3.0, "asymmetry": 0.38, "isotope": "45Sc", "quadrupole_coupling_size_MHz": 16.0, "highest_NQR_line_MHz": 3.37}, "Sc3": {"Vzz_1e21_V_per_m2": -2.7, "asymmetry": 0.88, "isotope": "45Sc", "quadrupole_coupling_size_MHz": 14.4, "highest_NQR_line_MHz": 2.82}, "Ni1": {"Vzz_1e21_V_per_m2": 6.13, "asymmetry": 0.82, "isotope": "61Ni", "quadrupole_coupling_size_MHz": 24.0, "highest_NQR_line_MHz": 13.3}, "Ni2": {"Vzz_1e21_V_per_m2": -3.17, "asymmetry": 0.27, "isotope": "61Ni", "quadrupole_coupling_size_MHz": 12.4, "highest_NQR_line_MHz": 6.29}, "Pt1": {"Vzz_1e21_V_per_m2": -13.2, "asymmetry": 0.02, "Vzz_axis": "along b"}, "Pt2": {"Vzz_1e21_V_per_m2": -18.8, "asymmetry": 0.98}}}, "ground_state": {"method": "r²SCAN", "program": "our DFT code", "energy_above_hull_meV_per_atom": 20, "magnetic_order": "none"}, "notes_on_the_results": {"notes": ["By Löwdin's projections in our DFT code, Pt1's d orbitals hold 8.98 electrons, and dxy + dx²−y² − (dxz + dyz)/2 − dz² is −0.01, with z along the axis of Vzz; Pt2's d orbitals hold 8.98 electrons, and dxy + dx²−y² − (dxz + dyz)/2 − dz² is 0.00, with z along the axis of Vzz. These counts move charge from anions to cations, so they compare only between sites with like neighbours, and to about 0.03 electron. A positive imbalance makes Vzz more positive, but uneven p orbitals, which aren't counted, often outweigh it.", "The gradient at Pt1 and Pt2 is what is left of large parts that cancel.", "The gradient at Ni1 and Ni2 is less sure than the known error says. In our repeats of gradients over 0.3 × 10²¹ V/m² that passed our other checks, our DFT code's and VASP's sizes differed by over a quarter at 17 of 48 sites of Ni, against 4% of the sites of most other elements.", "At Sc1, Sc2, Sc3, Ni1 and Ni2, a coarser mesh of k-points may change the gradient by up to a quarter, or by 0.04 × 10²¹ V/m² where it is small.", "We haven't compared a gradient at Pt1 and Pt2 with measurement, so the known error doesn't cover it.", "Where the asymmetry is near 1, Vzz's sign and axis say little."]}, "run_times": {"this_property": ["Our DFT code, r²SCAN single point with electric field gradients (18 atoms, 576 k-points): 3.9 min on 4 vCPUs (Intel Xeon).", "Our DFT code, r²SCAN single point with electric field gradients on a coarser k-mesh as a check (18 atoms, 256 k-points): 2.5 min on 4 vCPUs (Intel Xeon).", "Our DFT code, r²SCAN single point (18 atoms, 256 k-points): 29 s on 16 vCPUs (AMD EPYC).", "Together these used 33 vCPU-minutes."]}}